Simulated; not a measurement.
{"conductor": "Al (fcc)", "boundary": "Σ21 (4-21)[11-2] symmetric tilt boundary", "disorientation_deg": 44.4, "series": ["The resistance of grain boundaries in Al (fcc): symmetric tilt about [11-2]", "The resistance of the Σ21 (4-21)[11-2] symmetric tilt boundary in cubic conductors"], "method": "Landauer transmission at zero bias between two semi-infinite perfect crystals, from plane-wave PAW DFT in our DFT code, in r²SCAN, PBEsol and LAK (the meta-GGA of Lebeda, Aschebrock and Kümmel), all on one structure. The junction's potential comes from a slab of 113 atoms, with about 15 Å or more of each crystal, k-points that span 38 Å or more, a Gaussian smearing of 0.1 eV and no search for lower electronic states. Each crystal's potential comes from a bulk run of its own. The plane waves fade out smoothly around 300 eV in r²SCAN, 300 eV in PBEsol and 570 eV in LAK. The conductance per area, G, is averaged over the electrons' energies at 300 K, with the atoms at rest, and is summed over 1,185 inequivalent k-points in r²SCAN, which the program refined. With G₁ and G₂ the perfect crystals' ballistic conductances, the specific resistance is 1/G − (1/G₁ + 1/G₂)/2, a formula that takes the arriving electrons' directions to be randomised. 1 fΩ m² is 10⁻¹⁵ Ω m². In r²SCAN, PBEsol and LAK we left out the program's second self-consistent run, at 300 K and on refined k-points.", "structure_found_by": "The clean boundary is flat, ordered and at 0 K. 860 trials on interatomic potentials, ranked by the learned potential PET-MAD, proposed its forms. r²SCAN relaxed the best in a periodic bicrystal, whose boundaries are about 13 Å apart, and this is the lowest that ended soundly, or the simplest that ties with it. It was then set between two perfect crystals at r²SCAN's lattice, which were held at the offset of that bicrystal's grains, and r²SCAN relaxed the 20 Å between them again, in a slab with about 7 Å or more of each.", "tests": "On 15 ordered grain boundaries in 11 conductors, 25 Å of each crystal in the slab changed the resistance by at most 0.5%. Relaxing a region about 10 Å thicker around each of those boundaries changed its resistance by at most 2%. As a second code, SIESTA with TBtrans repeated 200 of our smaller ordered boundaries in PBEsol, on the same structures and by the same formula. Of those, 95 had a guest, and 183 were drawn at random. It gave no result on 2 more. Our DFT code's whole resistance differed from SIESTA's by a median 1.3%, and by at most 20%.", "lab_check": "This method missed its lab check. As a share of what measured polycrystals show for each boundary crossed, which is itself uncertain by up to twofold, the median resistance of clean coincidence boundaries was about 90% in Al, 20% in Cu and 20% in Ni. Against less certain measurements it was about 50% in Au and 80% in Mo. Aluminium's coherent twin resisted 9 times as much as in its one measurement, in each of two programs. Earlier studies by this method missed too, as real boundaries in bulk metals resisted more than the calculated ones.", "results": {"r²SCAN": {"specific_resistance_fOhm_m2": 0.315, "conductance_per_fOhm_m2": 0.9805, "perfect_crystal's_ballistic_conductance_per_fOhm_m2": 1.42, "percent_of_channels_reflected": 30.9, "program's_estimate_of_the_k_sum's_error_in_the_conductance_percent": 0.5}, "PBEsol": {"specific_resistance_fOhm_m2": 0.284, "conductance_per_fOhm_m2": 1.051, "perfect_crystal's_ballistic_conductance_per_fOhm_m2": 1.5, "percent_of_channels_reflected": 29.8, "program's_estimate_of_the_k_sum's_error_in_the_conductance_percent": 0.6}, "LAK": {"specific_resistance_fOhm_m2": 0.325, "conductance_per_fOhm_m2": 0.9587, "perfect_crystal's_ballistic_conductance_per_fOhm_m2": 1.39, "percent_of_channels_reflected": 31.1, "program's_estimate_of_the_k_sum's_error_in_the_conductance_percent": 0.5}}, "range_across_methods_as_percent_of_their_mean": 13.3, "resistivity_that_one_such_boundary_across_a_line_every_10_nm_would_add_uOhm_cm": {"r²SCAN": 3.15, "PBEsol": 2.84, "LAK": 3.25}, "copper_calculated_likewise": {"boundary": "Σ21 (4-21)[11-2] symmetric tilt boundary", "specific_resistance_fOhm_m2": {"r²SCAN": 0.105, "PBEsol": 0.104, "LAK": 0.108}, "this_boundary's_over_that": {"r²SCAN": 3.0, "PBEsol": 2.7, "LAK": 3.0}}, "the_boundary": {"about": "In r²SCAN, for the clean boundary in the periodic bicrystal. A bond joins atoms within 3.41 Å. An atom is disturbed if its neighbours lie, as a root mean square, over a tenth of the shortest bond from their places in either grain.", "lattice_constants_A": [3.995, 3.995, 3.995], "energy_J_m2": 0.615, "excess_volume_A3_per_A2": 0.39, "repeat's_area_A2": 36.6, "the_boundary's_plane_is": "a mirror", "disturbed_atoms_per_nm2": 24.6, "net_bonds_missing_per_nm2": 8.2, "shortest_distances_A": {"bicrystal": {"Al–Al": 2.57}, "bulk": {"Al–Al": 2.82}}}, "its_electrons": {"method": "r²SCAN", "percent_reflected_at_0.15_eV_below_the_Fermi_level_at_it_and_0.15_eV_above": [29, 31, 31]}, "structure": {"repeat_in_the_plane_A": [[4.8924, 0.0, 0.0], [0.0, 7.4733, 0.0]], "lower_crystal": {"fills_the_heights_below_A": 3.464, "vectors_A": [[-4.8924, 0.0, 0.0], [0.0, -7.4733, 0.0], [0.8154, -2.669, 0.4359]], "atoms_A": [["Al", 0.0, 0.0, 6.733]]}, "atoms_between_A": [["Al", 4.07, 3.73, 3.686], ["Al", -0.018, 1.059, 4.13], ["Al", 0.8, 5.861, 4.553], ["Al", 1.609, 3.184, 4.996], ["Al", 2.418, 0.508, 5.435], ["Al", 3.233, 5.319, 5.851], ["Al", 4.045, 2.645, 6.304], ["Al", -0.03, -0.028, 6.739], ["Al", 0.777, 4.782, 7.15], ["Al", 1.599, 2.097, 7.618], ["Al", 2.413, 6.892, 8.061], ["Al", 3.213, 4.26, 8.466], ["Al", 4.051, 1.563, 8.924], ["Al", -0.043, 6.359, 9.37], ["Al", 0.769, 3.746, 9.734], ["Al", 1.622, 0.988, 10.227], ["Al", 2.367, 5.863, 10.805], ["Al", 3.203, 3.222, 11.03], ["Al", 4.059, 0.426, 11.559], ["Al", 4.827, 5.306, 12.081], ["Al", 0.751, 2.61, 12.181], ["Al", 3.182, 2.091, 13.466], ["Al", 2.372, 4.752, 13.466], ["Al", 1.382, -0.031, 13.466], ["Al", 0.751, 2.61, 14.751], ["Al", 4.827, 5.306, 14.852], ["Al", 4.059, 0.426, 15.373], ["Al", 3.203, 3.222, 15.902], ["Al", 2.367, 5.863, 16.127], ["Al", 1.622, 0.988, 16.705], ["Al", 0.769, 3.746, 17.198], ["Al", -0.043, 6.359, 17.563], ["Al", 4.051, 1.563, 18.008], ["Al", 3.213, 4.26, 18.466], ["Al", 2.413, 6.892, 18.871], ["Al", 1.599, 2.097, 19.314], ["Al", 0.777, 4.782, 19.782], ["Al", -0.03, -0.028, 20.193], ["Al", 4.045, 2.645, 20.628], ["Al", 3.233, 5.319, 21.081], ["Al", 2.418, 0.508, 21.497], ["Al", 1.609, 3.184, 21.936], ["Al", 0.8, 5.861, 22.379], ["Al", -0.018, 1.059, 22.802], ["Al", 4.07, 3.73, 23.246]], "upper_crystal": {"fills_the_heights_above_A": 23.468, "vectors_A": [[4.8924, 0.0, 0.0], [0.0, 7.4733, 0.0], [-0.8154, 2.669, 0.4359]], "atoms_A": [["Al", 0.0, 0.0, 20.199]]}}, "run_times": ["r²SCAN relaxation between two leads, in our DFT code (77 atoms): 10 s on one H100.", "r²SCAN transmission in our DFT code (113 atoms): 55 s on one H100.", "PBEsol transmission in our DFT code (113 atoms): 56 s on one H100.", "LAK transmission in our DFT code (113 atoms): 81 s on one H100."]}